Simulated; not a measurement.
{"formula": "NH4Sn(SO4)F", "space_group": "P2_1/c", "property": "Mössbauer parameters", "of": {"nucleus": "119Sn"}, "method": {"name": "r²SCAN+rVV10", "program": "dft", "known_error": "In our tests its isomer shifts missed 27 measured ones by 0.12 mm/s on average, and its splittings were typically a quarter off, and too large for tin(II)."}, "notes": ["The parameters are for atoms at rest. Velocities are for the γ ray of 23.87 keV. The splitting has the sign of eQVzz, for the excited level's tabulated quadrupole moment Q of −132 mb (Stone, IAEA, INDC(NDS)-0833, 2021).", "The isomer shift is against CaSnO₃ or SnO₂, from the density at the nucleus by a straight line that is fitted to the measured shifts of 27 sites. How well it ranks similar crystals hasn't been tested.", "Spin–orbit coupling is left out, which can move the gradients at and beside Sn. In our tests it moved some heavy elements' by next to nothing, and Bi's in Bi₂Se₃ by over half.", "The remaining notes are on the crystal's structure and ground state.", "The gap in r²SCAN+rVV10 is typically 20 to 30% too narrow, by our tests."], "caution": "The crystal's structure or ground state is in some doubt; see the notes after the results.", "structure": {"cell": {"a": 4.79, "b": 13.935, "c": 8.107, "beta": 89.87}, "sites": [["N", "4e", 0.2354, 0.0518, 0.2399], ["H", "4e", 0.048, 0.0743, 0.2885], ["H", "4e", 0.2325, 0.06, 0.1138], ["H", "4e", 0.2641, -0.0198, 0.2645], ["H", "4e", 0.3979, 0.0902, 0.2901], ["Sn", "4e", 0.1823, 0.7388, 0.9757], ["S", "4e", 0.2793, 0.1443, 0.765], ["O", "4e", 0.1231, 0.1307, 0.6063], ["O", "4e", 0.2045, 0.2405, 0.8323], ["O", "4e", 0.2161, 0.0674, 0.8805], ["O", "4e", 0.4162, 0.6439, 0.7753], ["F", "4e", 0.2708, 0.6309, 0.1363]], "relaxed_in": "r²SCAN+rVV10", "starting_structure": "a measured one from the Crystallography Open Database"}, "values": {"sites": {"Sn": {"isomer_shift_mm_per_s": 3.49, "quadrupole_splitting_mm_per_s": 2.1, "Vzz_1e21_V_per_m2": -25.3, "asymmetry": 0.11, "Vzz_axis": "at 32° to its shortest bond (to F)"}}}, "ground_state": {"method": "r²SCAN+rVV10", "program": "dft", "energy_above_hull_meV_per_atom": 45, "magnetic_order": "none"}, "notes_on_the_results": {"notes": ["By Löwdin's projections, Sn's valence shell holds 1.80 s and 1.20 p electrons, of which the p orbital along the axis of Vzz holds 0.54 electrons, and the two across it 0.33 each on average. These counts move charge from anions to cations, so they compare only between sites with like neighbours, and to about 0.03 electron. In our tests such counts followed large changes of a gradient, but not always those of about 10%. In a few test crystals an s electron was worth about +3.6 mm/s of shift, and a p electron −0.4.", "The remaining notes are on the crystal's structure and ground state.", "Learned potentials relaxed some other structures of this formula and put them higher, and DFT didn't calculate them, so one may still be lower."]}, "run_times": {"this_property": ["r²SCAN+rVV10 single point with electric field gradients (48 atoms, 72 k-points): 26 s on 16 vCPUs (AMD EPYC).", "r²SCAN+rVV10 single point (48 atoms, 72 k-points): 31 s on 16 vCPUs (AMD EPYC).", "Together these used 15 vCPU-minutes."]}}